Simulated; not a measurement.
{"formula": "Rb2PdH4", "space_group": "P4_2/mnm", "property": "surface energy and band edges", "of": {"face": "(1 0 1)", "termination": "Rb, with 2 H at 0.27 Å beneath it as cut"}, "method": {"name": "r²SCAN on a slab, with HSE06 for the band edges that are marked so", "program": "dft", "known_error": "In our tests on ten faces, ionisation energies were on average 0.4 eV off in HSE06 and 0.8 in r²SCAN, and up to 1.1 and 1.7 too low (MgO), and seven faces' affinities 0.3 and 0.4 eV off on average, and up to 0.9 and 1.2; the surface energy is untested."}, "notes": ["The cut breaks 13.1 Rb–H (2.98 to 3.01 Å) bonds per nm², for the two new faces together.", "The slab is bare and stoichiometric. A learned potential (PET-OMat) chose its cut and starting positions, from which r²SCAN relaxed it, with its middle held. A reconstruction may have been missed.", "The remaining notes are on the crystal's structure and ground state.", "The gap in r²SCAN is typically 20 to 30% too narrow, by our tests."], "caution": "Some of these results are doubtful; see the notes after them.", "values": {"surface_energy_J_per_m2": 0.15, "ionisation_energy_eV": 4.29, "electron_affinity_eV": 0.99, "ionisation_energy_hse06_eV": 5.01, "electron_affinity_hse06_eV": 0.68, "gap_at_face_eV": 3.31, "tensile_surface_stress_averaged_over_directions_N_per_m": 0.3, "outer_atoms_move_out_from_slab_middle_A": {"Rb": -0.07}}, "structure": {"cell": {"a": 5.867, "c": 8.57}, "sites": [["Rb", "4d", 0, 0.5, 0.25], ["Pd", "2a", 0, 0, 0], ["H", "4e", 0, 0, 0.1921], ["H", "4f", 0.1987, 0.1987, 0]], "relaxed_in": "r²SCAN", "starting_structure": "a measured one, of the deuterated compound, from the Crystallography Open Database", "slab": {"atoms": 70, "thickness_A": 24.2, "surface_cell": {"a": 5.87, "b": 10.39, "gamma": 90.0}}}, "ground_state": {"method": "r²SCAN", "program": "dft", "energy_above_hull_meV_per_atom": 0, "magnetic_order": "none"}, "notes_on_the_results": {"notes": ["The face is weakly bound and r²SCAN lacks long-range dispersion forces, so its surface energy may be too low."]}, "run_times": {"this_property": ["The learned potential PET-OMat, first guess at the structure, which DFT may not use (14 atoms): 9 s on 4 vCPUs (AMD EPYC).", "The learned potential PET-OMat, screening and relaxations of candidate slabs, 3 runs (at most 128 atoms): from 53 s (1 face) to 7.5 min (13 faces) on 16 vCPUs (AMD EPYC), summing to 10 min.", "r²SCAN relaxation in a fixed cell, 6 runs (cell with vacuum): from 15 s (28 atoms, 6 k-points, 4 steps) to 55 s (84 atoms, 3 k-points, 5 steps) on 16 vCPUs (Intel Xeon), summing to 2.8 min.", "r²SCAN single point, 7 runs (cell with vacuum): from 13 s (42 atoms, 6 k-points) to 1.8 min (84 atoms, 8 k-points) on 16 vCPUs (Intel Xeon), summing to 4.6 min.", "r²SCAN single point, 5 runs: from 9 s (14 atoms, 40 k-points) to 55 s (28 atoms, 12 k-points, cell with vacuum) on 4 vCPUs (Intel Xeon), summing to 2.6 min.", "r²SCAN single point with band energies, 3 runs (cell with vacuum): from 61 s (70 atoms, 8 k-points, bands at 18 k-points) to 1.9 min (84 atoms, 8 k-points, bands at 13 k-points) on 16 vCPUs (Intel Xeon), summing to 4.3 min.", "r²SCAN single point with band energies (14 atoms, 32 k-points, bands at 1 k-point): 17 s on 4 vCPUs (Intel Xeon).", "HSE06 single point with band energies (14 atoms, 32 k-points, bands at 1 k-point): 19 s on 16 vCPUs (AMD EPYC).", "HSE06 single point, 3 runs (cell with vacuum): from 34 s (28 atoms, 6 k-points) to 1.9 min (56 atoms, 3 k-points) on 16 vCPUs (Intel Xeon), summing to 3.9 min.", "Together these used 7.2 vCPU-hours.", "These runs were for 3 cuts of its faces together."]}}